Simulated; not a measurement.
{"formula": "Ca3Si2O6(OH)2·2H2O", "space_group": "Cc", "property": "electric field gradients and quadrupole couplings", "method": {"name": "r²SCAN", "program": "dft", "known_error": "In our tests on 74 crystals, 83 quadrupole couplings of various elements lay typically 10% from the measured ones, and within 25% four times in five, though small ones can be far off."}, "notes": ["The gradients are for atoms at rest. Vzz is the tensor's principal value of largest size. A coupling is the size of eQVzz/h, for the isotope's tabulated quadrupole moment Q (Stone, IAEA, INDC(NDS)-0833, 2021). A site's number counts its element's sites in the structure's order.", "Our tests had no ²H. Where water or a CH₃, NH₃ or NH₄ group turns, a measured coupling is an average, and can be far smaller.", "The remaining notes are on the crystal's structure and ground state.", "The gap in r²SCAN is typically 20 to 30% too narrow, by our tests."], "caution": "Some of these results are doubtful; see the notes after them.", "structure": {"cell": {"a": 16.213, "b": 5.627, "c": 11.609, "beta": 126.35}, "sites": [["Ca", "4a", 0, 0.2001, 0], ["Ca", "4a", 0.1189, 0.2193, 0.8214], ["Ca", "4a", 0.1836, 0.2877, 0.5786], ["H", "4a", 0.298, 0.3005, 0.1578], ["H", "4a", 0.3267, 0.367, 0.0539], ["H", "4a", 0.3234, 0.155, 0.5223], ["H", "4a", 0.3497, 0.0225, 0.7887], ["H", "4a", 0.4062, 0.2624, 0.9519], ["H", "4a", 0.4376, 0.1127, 0.0851], ["Si", "4a", 0.2223, 0.2315, 0.2889], ["Si", "4a", 0.4739, 0.1971, 0.7893], ["O", "4a", 0.0346, 0.0599, 0.3691], ["O", "4a", 0.044, 0.477, 0.8939], ["O", "4a", 0.15, 0.0153, 0.1835], ["O", "4a", 0.1625, 0.4804, 0.2271], ["O", "4a", 0.246, 0.1554, 0.4455], ["O", "4a", 0.2678, 0.3592, 0.0575], ["O", "4a", 0.3309, 0.2317, 0.3107], ["O", "4a", 0.3644, 0.1944, 0.7764], ["O", "4a", 0.4367, 0.718, 0.5543], ["O", "4a", 0.4415, 0.1584, 0.6293]], "relaxed_in": "r²SCAN", "starting_structure": "a measured one from the Crystallography Open Database"}, "values": {"sites": {"Ca1": {"Vzz_1e21_V_per_m2": 4.7, "asymmetry": 0.25, "isotope": "43Ca", "quadrupole_coupling_size_MHz": 4.64, "highest_NQR_line_MHz": 0.988}, "Ca2": {"Vzz_1e21_V_per_m2": 4.94, "asymmetry": 0.27, "isotope": "43Ca", "quadrupole_coupling_size_MHz": 4.87, "highest_NQR_line_MHz": 1.04}, "Ca3": {"Vzz_1e21_V_per_m2": -1.71, "asymmetry": 0.48, "isotope": "43Ca", "quadrupole_coupling_size_MHz": 1.68, "highest_NQR_line_MHz": 0.352}, "H1": {"Vzz_1e21_V_per_m2": 2.21, "asymmetry": 0.2, "isotope": "2H", "quadrupole_coupling_size_MHz": 0.153, "highest_NQR_line_MHz": 0.122}, "H2": {"Vzz_1e21_V_per_m2": 3.45, "asymmetry": 0.11, "isotope": "2H", "quadrupole_coupling_size_MHz": 0.239, "highest_NQR_line_MHz": 0.186}, "H3": {"Vzz_1e21_V_per_m2": 2.1, "asymmetry": 0.12, "isotope": "2H", "quadrupole_coupling_size_MHz": 0.145, "highest_NQR_line_MHz": 0.113}, "H4": {"Vzz_1e21_V_per_m2": 1.93, "asymmetry": 0.11, "isotope": "2H", "quadrupole_coupling_size_MHz": 0.133, "highest_NQR_line_MHz": 0.103}, "H5": {"Vzz_1e21_V_per_m2": 3.18, "asymmetry": 0.14, "isotope": "2H", "quadrupole_coupling_size_MHz": 0.22, "highest_NQR_line_MHz": 0.172}, "H6": {"Vzz_1e21_V_per_m2": 2.23, "asymmetry": 0.18, "isotope": "2H", "quadrupole_coupling_size_MHz": 0.154, "highest_NQR_line_MHz": 0.122}, "Si1": {"Vzz_1e21_V_per_m2": 2.51, "asymmetry": 0.54}, "Si2": {"Vzz_1e21_V_per_m2": 2.77, "asymmetry": 0.77}, "O1": {"Vzz_1e21_V_per_m2": 4.16, "asymmetry": 0.1, "Vzz_axis": "towards a neighbouring Si", "isotope": "17O", "quadrupole_coupling_size_MHz": 2.58, "highest_NQR_line_MHz": 0.771}, "O2": {"Vzz_1e21_V_per_m2": 4.05, "asymmetry": 0.19, "Vzz_axis": "towards a neighbouring Si", "isotope": "17O", "quadrupole_coupling_size_MHz": 2.51, "highest_NQR_line_MHz": 0.746}, "O3": {"Vzz_1e21_V_per_m2": 3.79, "asymmetry": 0.34, "Vzz_axis": "towards a neighbouring Si", "isotope": "17O", "quadrupole_coupling_size_MHz": 2.34, "highest_NQR_line_MHz": 0.688}, "O4": {"Vzz_1e21_V_per_m2": 3.93, "asymmetry": 0.29, "Vzz_axis": "towards a neighbouring Si", "isotope": "17O", "quadrupole_coupling_size_MHz": 2.43, "highest_NQR_line_MHz": 0.718}, "O5": {"Vzz_1e21_V_per_m2": 8.37, "asymmetry": 0.85, "Vzz_axis": "at 20° to the line to its nearest atom, an H", "isotope": "17O", "quadrupole_coupling_size_MHz": 5.18, "highest_NQR_line_MHz": 1.41}, "O6": {"Vzz_1e21_V_per_m2": -12.0, "asymmetry": 0.81, "Vzz_axis": "at 89° to the line to its nearest atom, an H", "isotope": "17O", "quadrupole_coupling_size_MHz": 7.45, "highest_NQR_line_MHz": 2.03}, "O7": {"Vzz_1e21_V_per_m2": 3.74, "asymmetry": 0.03, "Vzz_axis": "towards a neighbouring Si", "isotope": "17O", "quadrupole_coupling_size_MHz": 2.32, "highest_NQR_line_MHz": 0.695}, "O8": {"Vzz_1e21_V_per_m2": 7.85, "asymmetry": 0.69, "Vzz_axis": "at 21° to the line to its nearest atom, an H", "isotope": "17O", "quadrupole_coupling_size_MHz": 4.86, "highest_NQR_line_MHz": 1.35}, "O9": {"Vzz_1e21_V_per_m2": -11.5, "asymmetry": 0.87, "Vzz_axis": "at 89° to the line to its nearest atom, an H", "isotope": "17O", "quadrupole_coupling_size_MHz": 7.15, "highest_NQR_line_MHz": 1.93}, "O10": {"Vzz_1e21_V_per_m2": 4.19, "asymmetry": 0.03, "Vzz_axis": "at 65° to the line to its nearest atom, an H", "isotope": "17O", "quadrupole_coupling_size_MHz": 2.6, "highest_NQR_line_MHz": 0.778}}}, "ground_state": {"method": "r²SCAN", "program": "dft", "energy_above_hull_meV_per_atom": 0, "magnetic_order": "none"}, "notes_on_the_results": {"notes": ["By Löwdin's projections, O5's p orbital along the axis of Vzz holds 1.54 electrons, and the two across it 1.79 each on average; O6's p orbital along the axis of Vzz holds 1.90 electrons, and the two across it 1.58 each on average; O9's p orbital along the axis of Vzz holds 1.89 electrons, and the two across it 1.58 each on average. These counts move charge from anions to cations, so they compare only between sites with like neighbours, and to about 0.03 electron. In our tests such counts followed large changes of a gradient, but not always those of about 10%.", "Where the asymmetry is near 1, Vzz's sign and axis say little."]}, "run_times": {"this_property": ["r²SCAN single point with electric field gradients (42 atoms, 108 k-points): 26 s on 16 vCPUs (AMD EPYC).", "r²SCAN single point (42 atoms, 108 k-points): 37 s on 16 vCPUs (AMD EPYC).", "Together these used 17 vCPU-minutes."]}}